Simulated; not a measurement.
{"formula": "BiMg2MnO6", "space_group": "R3", "property": "magnetic ground state among collinear orders", "method": {"name": "r²SCAN", "program": "dft", "known_error": "On insulators without a U in our tests, it told rightly whether a magnet has a net moment or is an antiferromagnet in 124 of 135, missed measured ordered moments by 0.4 μB on average, and gave an order to 9 of 22 that really have none. Its competing phases and elements may have used any of our builds. Put on one zero, their energies agreed within 0.13 meV per atom in nine of ten, but about one magnetic run in fifty ended in another state."}, "notes": ["The moments are spins alone, and a site's is that within a sphere whose radius is about 0.4 of its atom's shortest bond.", "A label such as O1 counts that element's sites, in the structure's order.", "The values with spin–orbit coupling rest on a further run, with no atom moved and the spins started along c. All the others leave it out."], "caution": "Some of these results are doubtful; see the notes after them.", "values": {"magnetic_order": "ferromagnetic", "kind_of_order_is_decided_in_this_method": true, "net_moment_μB_per_formula_unit": 2.0, "magnetisation_T": 0.21, "site_moments_μB": {"Bi": -0.08, "Mn": 2.41, "O1": -0.06, "O2": -0.15}, "with_spin_orbit": {"sizes_of_spin_moments_μB": {"Mn": 2.41}, "net_spin_moment_μB_per_formula_unit": 2.0}, "without_it_on_the_same_k_points": {"sizes_of_spin_moments_μB": {"Mn": 2.41}, "net_spin_moment_μB_per_formula_unit": 2.0}, "list_of_orders": [{"order": "parallel spins", "energy_meV_per_magnetic_atom": 0}, {"order": "spins opposed in 1/3 of the Mn–Mn pairs at 5.21 Å and 1/6 at 5.56 Å", "energy_meV_per_magnetic_atom": 48}, {"order": "spins opposed in 2/3 of the Mn–Mn pairs at 5.21 Å and 2/3 at 5.56 Å", "energy_meV_per_magnetic_atom": 69}, {"order": "spins opposed in none of the Mn–Mn pairs at 5.21 Å and all at 5.56 Å", "energy_meV_per_magnetic_atom": 80}]}, "structure": {"cell": {"a": 5.214, "c": 14.019}, "sites": [["Bi", "3a", 0, 0, 0], ["Mg", "3a", 0, 0, 0.2105], ["Mg", "3a", 0, 0, 0.7215], ["Mn", "3a", 0, 0, 0.5149], ["O", "9b", -0.0039, 0.6409, 0.7842], ["O", "9b", 0.0679, 0.3751, 0.2739]], "relaxed_in": "r²SCAN", "starting_structure": "a calculated one from the Alexandria database"}, "ground_state": {"method": "r²SCAN", "program": "dft", "energy_above_hull_meV_per_atom": 104}, "notes_on_the_results": {"notes": ["By their coarse meshes of k-points, the list's energies can be several meV off.", "This is the lowest state found from ten collinear starts. The list's distances and energies, per Mn, are from rougher runs with fewer k-points, on the structure relaxed from parallel spins. With the two compared states relaxed and with the full k-points, the best other state of short period (spins opposed in 2/3 of the pairs at 5.21 Å and 2/3 at 5.56 Å) lies 62 meV per Mn higher. An order that turns over less often, as with two layers up and two down, or unevenly, as with one spin in four, lies closer to parallel spins, at +39 meV per Mn with the full k-points, but isn't counted as the best other state. The list leaves out further states, from +87 up.", "Without a U, the gap in r²SCAN of a compound with moments on an open d shell can be several times too narrow."]}}